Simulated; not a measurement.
{"formula": "Hg2TlBr", "space_group": "Cmcm", "property": "Bader charges", "method": {"name": "r²SCAN+rVV10, with Bader's analysis of the density", "program": "our DFT code", "known_error": "In our tests on over 100 crystals, our DFT code's and VASP's mean charges of an element differed by 0.01 e in the median, and by about 0.3 e at most, in perchlorates, where our DFT code's match a calculation with all the electrons."}, "notes": ["A Bader charge is not an oxidation state: in a salt it's usually smaller, and in an alloy it also counts how the atoms share the space.", "Our own script averages the atoms' charges, and gives any maximum of the density on a bond between two like atoms of a non-metal or metalloid to those atoms.", "Electrons between the atoms, as in an electride, count as an atom's unless the density has a maximum there.", "The values leave out spin–orbit coupling."], "caution": "The crystal's structure or ground state is in some doubt; see the notes after the results.", "values": {"mean_charges_e": {"Hg": 0.0, "Tl": 0.63, "Br": -0.63}, "mean_basin_volumes_Å3": {"Hg": 28.3, "Tl": 27.9, "Br": 34.5}}, "structure": {"cell": {"a": 4.523, "b": 22.843, "c": 4.605}, "sites": [["Hg", "4c", 0, 0.0552, 0.25], ["Hg", "4c", 0, 0.444, 0.25], ["Tl", "4c", 0, 0.672, 0.25], ["Br", "4c", 0, 0.8083, 0.25]], "relaxed_in": "r²SCAN+rVV10", "starting_structure": "a calculated one from the Alexandria database"}, "ground_state": {"method": "r²SCAN+rVV10", "program": "our DFT code", "energy_above_hull_meV_per_atom": 43, "magnetic_order": "none"}, "notes_on_the_results": {"notes": ["The remaining notes are on the crystal's structure and ground state.", "The crystal's strongest bonds, judged by their lengths, formed layers before its relaxation, and now form a three-dimensional network."]}, "run_times": {"this_property": ["Our DFT code, r²SCAN+rVV10 single point with Bader charges (8 atoms, 432 k-points): 6 s on 16 vCPUs (AMD EPYC)."]}}